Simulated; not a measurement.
{"formula": "Mg3Ru2RhSn3", "space_group": "P-62m", "property": "Mössbauer parameters", "of": {"nucleus": "119Sn"}, "method": {"name": "r²SCAN", "program": "dft", "known_error": "In our tests its isomer shifts missed 27 measured ones by 0.12 mm/s on average, and its splittings were typically a quarter off, and too large for tin(II)."}, "notes": ["The parameters are for atoms at rest. Velocities are for the γ ray of 23.87 keV. The splitting has the sign of eQVzz, for the excited level's tabulated quadrupole moment Q of −132 mb (Stone, IAEA, INDC(NDS)-0833, 2021).", "The isomer shift is against CaSnO₃ or SnO₂, from the density at the nucleus by a straight line that is fitted to the measured shifts of 27 sites. How well it ranks similar crystals hasn't been tested.", "Spin–orbit coupling is left out, which can move the gradients at and beside Sn. In our tests it moved some heavy elements' by next to nothing, and Bi's in Bi₂Se₃ by over half."], "structure": {"cell": {"a": 7.465, "c": 3.258}, "sites": [["Mg", "3f", 0.2728, 0, 0], ["Ru", "2c", "1/3", "2/3", 0], ["Rh", "1b", 0, 0, 0.5], ["Sn", "3g", 0.6202, 0, 0.5]], "relaxed_in": "r²SCAN", "starting_structure": "a calculated one from the Alexandria database"}, "values": {"sites": {"Sn": {"isomer_shift_mm_per_s": 1.64, "quadrupole_splitting_mm_per_s": -0.93, "Vzz_1e21_V_per_m2": 11.2, "asymmetry": 0.15, "Vzz_axis": "along c"}}}, "ground_state": {"method": "r²SCAN", "program": "dft", "energy_above_hull_meV_per_atom": 105, "magnetic_order": "none"}, "notes_on_the_results": {"notes": ["By Löwdin's projections, Sn's valence shell holds 1.47 s and 3.08 p electrons, of which the p orbital along the axis of Vzz holds 0.89 electrons, and the two across it 1.10 each on average. These counts move charge from anions to cations, so they compare only between sites with like neighbours, and to about 0.03 electron. In our tests such counts followed large changes of a gradient, but not always those of about 10%. In a few test crystals an s electron was worth about +3.6 mm/s of shift, and a p electron −0.4."]}, "run_times": {"this_property": ["r²SCAN single point with electric field gradients (9 atoms, 3,025 k-points): 22 s on 16 vCPUs (AMD EPYC).", "r²SCAN single point with electric field gradients (9 atoms, 1,620 k-points): 40 s on 4 vCPUs (AMD EPYC).", "r²SCAN single point (9 atoms, 735 k-points): 28 s on 4 vCPUs (AMD EPYC).", "Together these used 10 vCPU-minutes."]}}